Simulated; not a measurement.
{"formula": "Ag6SiO4(SeO4)", "space_group": "I4_1/amd", "property": "point defect", "of": {"defect": "Cl on O's site", "site": ["O", "16h", 0, 0.0577, 0.8231]}, "method": {"name": "HSE06 supercell at one k-point, with the atoms held where r²SCAN left them after a search in PBEsol, and corrected for its size", "program": "VASP 6.6.1, with our DFT code for the band gap and the permittivities, and pydefect 0.10.1 for the correction", "known_error": "Twenty donors' levels were 0.13 eV from measured ones on average, but the eight deeper than 0.1 eV were 0.3 off and the worst 1.2; those tests had no host whose gap r²SCAN closes."}, "notes": ["A shallow level's depth isn't the hybrid's own, since the model takes its mass and permittivity from the study in r²SCAN.", "The remaining notes are on the crystal's structure and ground state.", "r²SCAN puts Cu's and Ag's filled d levels too high, so such a compound's gap is typically 0.8 to 1.5 eV too narrow, and can close."], "caution": "Some of these results are doubtful; see the notes after them.", "values": {"host_band_gap_eV": 0.81, "stable_charges": [1, 0], "transition_levels": [{"charges": "+1/0", "above_valence_band_eV": 0.65, "below_conduction_band_eV": 0.16, "kind": "shallow donor"}]}, "structure": {"origin_choice": 2, "cell": {"a": 7.024, "c": 18.122}, "sites": [["Ag", "8e", 0, 0.25, 0.111], ["Ag", "16f", 0.2022, 0, 0], ["Si", "4a", 0, 0.75, 0.125], ["Se", "4b", 0, 0.25, 0.375], ["O", "16h", 0, 0.057, 0.4268], ["O", "16h", 0, 0.0577, 0.8231]], "relaxed_in": "r²SCAN", "starting_structure": "a guess, made by putting other elements into another crystal's structure, and relaxing or resizing it with learned potentials"}, "ground_state": {"method": "r²SCAN", "program": "our DFT code", "energy_above_hull_meV_per_atom": 0, "magnetic_order": "none"}, "notes_on_the_results": {"notes": ["Charges from +1 to −1 were calculated, in a supercell of 64 atoms whose images lie 9.9 Å apart. There, at one mean-value k-point, away from Γ, VASP relaxed ten defect structures with PBEsol, and then, with r²SCAN, the best at each charge that the defect held. A relaxation stops, often at its first step in the second functional, once it is predicted to gain under 4 meV more in the first or 8 meV in the second, and that gain is counted. One that runs out of steps may have up to 50 meV left. The size correction (after Kumagai and Oba) uses a static permittivity of 8.2 to 9.0 by axis, from our DFT code's perturbation theory with r²SCAN. That functional gives this crystal next to no gap, so the permittivity is a rough one, from a coarse k-mesh that avoids the points of high symmetry. Of two sites it is on the one that is lowest at a charge of +1, by 0.54 eV in PBEsol. Its other charges were started only there, and on another site its levels may differ.", "VASP then ran HSE06 on two of the defect's structures and on the perfect cell, with the atoms held. Those are the states that were stable in r²SCAN or might become so, and the hybrid hasn't tested any other charge. The valence-band top is the perfect cell's highest level, moved by r²SCAN's step from its k-point to the true top, and the gap of 0.8 eV is HSE06's by our DFT code.", "As the Fermi level rises through the gap, the defect's charge goes from +1 to 0. (+1/0) is shallow: no deeper state of its electron was found, and a hydrogen-like model with a calculated band mass of 0.88 free-electron masses binds it by roughly 0.16 eV. No negative state was found to be stable in the gap.", "Counting from the valence-band top, the study from r²SCAN's energies, in the same gap, has (+1/0) shallow, about 0.16 eV from the conduction-band bottom by a hydrogen-like model.", "At a charge of +1, it has 1 Si at 2.19 Å and 3 Ag at 2.47 to 2.65 Å, where O had 1 Si at 1.65 Å and 3 Ag at 2.20 to 2.47 Å.", "In HSE06 some of the charge is in a band at a charge of 0, so that state is left out.", "At a charge of −1 the extra electrons spread widely from each of the search's usual starting structures that settled in PBEsol, whose conduction band lies too low. So three distorted starting structures were relaxed again at a k-point where that band lies 0.59 eV higher. None gave a settled structure with those electrons localised in the gap. A DX centre isn't ruled out.", "These further numbers aren't settled. A state at a charge of 0 isn't counted, since some of the charge is in a band. If it is counted, then by HSE06's own states, at +1 and 0, (+1/0) lies 0.22 eV inside the conduction band. The energy of so spread an electron depends on the cell. At its one k-point, the perfect crystal's lowest empty level lies 0.51 eV above the conduction-band bottom, and the electron gains up to 0.15 eV by exchange with itself.", "With so narrow a gap in r²SCAN the bands are far from parabolic, so the band mass is rough, and so is a shallow level's depth. Only the nearest neighbours are listed, so longer bonds may be left out.", "In r²SCAN the crystal's bands meet or nearly do, so its step to the valence-band top is rough."]}, "run_times": {"this_property": ["Our DFT code, r²SCAN single point (32 atoms, 32 k-points): 19 s on 4 vCPUs (AMD EPYC).", "Our DFT code, HSE06 single point, 2 runs (32 atoms, 32 k-points): 2.8 to 3.0 min each on 16 vCPUs (AMD EPYC).", "Our DFT code, HSE06 single point with band energies (32 atoms, 32 k-points, bands at 3 k-points): 2.7 min on 32 vCPUs (AMD EPYC).", "Our DFT code, r²SCAN single point with band energies (32 atoms, 75 k-points, bands at 4 k-points): 11 s on 16 vCPUs (AMD EPYC).", "Our DFT code, r²SCAN DFPT permittivity and Born charges with their ground state (32 atoms, 3×3×3 k-mesh): 12 min on 16 vCPUs (AMD EPYC).", "Our DFT code, r²SCAN DFPT Γ-point phonons with their ground state (32 atoms, 3×3×3 k-mesh): 43 min on 16 vCPUs (AMD EPYC).", "pydefect, finite-size charge corrections, 10 runs: 2 to 3 s each on 4 vCPUs (AMD EPYC), summing to 26 s.", "Its runs, timed or not, include those on the perfect crystal, and the semilocal search for the defect's structures."]}}